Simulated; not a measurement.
{"property": "capture of carriers at a defect's level", "host": "anatase TiO₂", "formula": "TiO2", "space_group": "I4_1/amd", "defect": "N on a site of O", "symbol": "N_O", "level": "(+4/+3)", "method": "Every value is calculated by DFT, and not measured, in our plane-wave PAW DFT code. Each is under its method's name: the screened hybrid HSE06; DD-r²SCAN, which is r²SCAN with a share of 1/ε∞ = 0.166 of unscreened exact exchange; the middle-range hybrid HISS; or plain r²SCAN, whose gap is too narrow. The cell has 162 sites, on r²SCAN's lattice, with one mean-value k-point and smooth cutoffs centred on 510 eV (HSE06 and HISS) and 540 eV (DD-r²SCAN and r²SCAN). Each charge's start came from a search of many sites, shapes and spins in r²SCAN and HSE06, on an earlier build. HSE06 relaxed those starts. To find two states that a downhill path joins, one charge's structure is then given the other charge and relaxed. Each method relaxed both states at those spins, and followed each along the line through the minima, with closed shells kept unpolarised. Lower electronic states were searched for at both minima's structures, and not at the other points. The points take a looser SCF tolerance than the default, which moved a test's energy by under 0.2 meV. Where the carrier leaves its orbital on the defect, the difference of the two curves is extended as a straight line. Levels have Kumagai and Oba's correction (Phys. Rev. B 89, 195205), and count from that method's own band edges. The ions beyond the cell are added, as a second vibration that a point charge displaces, to the relaxation energies, Huang–Rhys factors, light, barriers and cross-sections. Cross-sections follow Alkauskas, Yan and Van de Walle (Phys. Rev. B 90, 075202), on each method's anharmonic curves. All take HSE06's electron–phonon coupling with the bands within 26 meV of the edge, uncorrected for the cell's charge, and a point charge's Sommerfeld factor at HSE06's harmonic mean mass. That analysis is by our own code. There is no spin–orbit coupling, dispersion term, vibrational entropy or narrowing of the gap by vibrations.", "lab_check": {"result": "This kind missed most of the marks that were set before it was compared with measurements. Only its levels passed. The figures are HSE06's, mostly for Si, Ge and GaN, and no gate oxide or silicon nitride was checked.", "levels": "Passed in HSE06 and DD-r²SCAN, and missed in the other two. 55 of 57 were found, and missed by 0.13 eV on average (10% of the gap), and by up to 0.67. DD-r²SCAN's missed by 0.13, HISS's by 0.18 and r²SCAN's by 0.28. Differences within a host missed by 0.14 eV, which is 90% of their mean size, though those over 0.2 eV had the right sign in 93% of pairs. The only three in oxides (Ga₂O₃ and ZnO) were all about 0.4 eV too shallow (34 to 71% of their depth). HSE06's gaps of GaN and AlN are 8% too narrow, and the other hybrids' 5 to 16% too wide. Oxides' gaps may be further off.", "relaxation_energies": "Missed. 20 were too large by 0.17 eV on average (53% of the measured mean), as an offset and not a factor, and the other hybrids' were larger still. In GaN about 0.07 eV of that comes from how the measured ones are defined. Changes within a host were good to 28%, and those over 0.1 eV had the right sign in 96% of pairs. Ten phonon energies were 37% too low, largely as they leave out the ions beyond the cell.", "light": "Missed. All 16 energies were too low, by 0.45 eV on average (17%; DD-r²SCAN's missed by 12% and HISS's by 11%) and by up to 1.3 in ZnO, though changes over 0.2 eV within a host all had the right sign. Ten widths in GaN were within 11% on average, but their order was unreliable.", "cross_sections": "Missed badly. 30 of 44 got a value. The 16 that release under three times their relaxation energy were off by a median factor of 10, and by up to 10⁵. The other 14 were off by a median factor of about 6,000, and by up to 10¹⁰ or more, nearly all too low, as were all 7 at attractive centres.", "barriers": "Missed. The cross-sections' own had a value for only 11, which missed by 0.02 eV on average, or as much as their size. Of the 16 classical barriers on the curves, 8 were under 0.1 eV, and the rest were 0.12 to 2.3 eV. So a high barrier or a small cross-section here doesn't show that the real capture is slow."}, "known_error": "A random sample, of 69 levels of 25 defects, was repeated in HSE06 in a cell about twice as large, at one k-point. In gaps over 2 eV the levels moved by 0.3% of the gap on average, the relaxation energies by 1.5% of their mean and the barriers by 5% of theirs. In narrower gaps those were 1.3%, 7% and 27%, the last mostly in a few cases. Cross-sections typically moved under twofold, but at worst by over 10⁵ (in Ge). By the later, fuller set of those repeats, about one in nine distances between the minima, and one in seven Huang–Rhys factors, moved by 10% or more. Searching 26 crossings in all coordinates changed their barriers by about 20% of their mean, and lowered 5 by over 0.1 eV. In a small cell, VASP's HSE06 repeated 172 sums of the two relaxation energies to 0.3% of their mean in the wider gaps, and to 0.5% in the narrower. In one more it ended in another electronic state, and was 55% higher. A barrier that rests on an extended curve is rough. Searching 61 defects again, with three times the random moves, found a lower state at 7 of their 183 stable charges (4%).", "definitions": "Q is the mass-weighted distance along the straight line from the higher charge's minimum (x = 0) to the lower's (x = 1). A charge's relaxation energy is its energy at the other's structure above its own minimum. Its phonon energy is from the cell's curvature along Q about that minimum, and its Huang–Rhys factor counts the phonons in its relaxation. A barrier on the curves is the least classical energy at which the two states meet, with the carrier at its band's edge. Tunnelling or a crossing off the line can make a real activation energy far lower, and a repulsive centre's field adds to it. Marcus's is (released − λ)²/4λ, for the mean relaxation energy λ, where the two are within twofold. A capture is inverted if it releases more than the final charge's relaxation energy. Light's energies are vertical ones, between the level and that band's edge. They're given where they lie in the gap and both charges keep the carrier on the defect, and don't show that it glows. A width is at half height, for a Gaussian. It takes one vibration along the line for all those in the cell, and so is narrower than they would give wherever soft and stiff ones both take part. A cross-section is for direct capture by many phonons alone, into one final structure, and is the coefficient over √(3kT/m), with the density-of-states mass. It leaves out capture through excited or hydrogen-like states, other vibrations, Auger capture and light, so a real one can be far larger. The carrier is taken to be in its band, though many oxides trap holes by themselves. A host's atom between the sites, with an empty site beside it, has sometimes just swung aside by about 1 Å, with its bonds whole. A small v is a vacancy.", "notes_with_values_in_HSE06_unless_they_name_another_method": ["In this host HSE06 traps a hole with no defect, about 0.51 eV from its band's edge. So a defect binds one only by as much as its level is deeper than that.", "Some of these results are doubtful; see the notes after them."], "band_gap_eV": {"HSE06": 3.68, "DD-r²SCAN": 3.97, "HISS": 4.47, "r²SCAN": 2.52}, "level_above_valence_band_eV": {"HSE06": 2.36, "DD-r²SCAN": 2.35, "HISS": 2.83, "r²SCAN": 1.51}, "distance_between_the_minima_u½Å": {"HSE06": 5.72, "DD-r²SCAN": 5.13, "HISS": 5.66, "r²SCAN": 5.11}, "longest_move_of_an_atom_Å": {"HSE06": 0.9, "DD-r²SCAN": 0.9, "HISS": 0.91, "r²SCAN": 0.88}, "part_of_each_relaxation_energy_from_ions_beyond_the_cell_eV": 0.24, "states": [{"charge": 4, "net_spin_μB": 1, "structure_in_HSE06": "One N lies between the sites, with 2 O at 1.33 Å and 3 Ti at 2.47 to 2.55 Å. A 3-fold site of O is empty, 1.14 Å from the N.", "relaxation_is_a_rough_one_from_an_extended_curve_in": "r²SCAN", "relaxation_energy_eV": {"HSE06": 2.35, "DD-r²SCAN": 2.27, "HISS": 2.67, "r²SCAN": 1.9}, "phonon_energy_meV": {"HSE06": 86, "DD-r²SCAN": 95, "HISS": 93, "r²SCAN": 87}, "Huang_Rhys_factor": {"HSE06": 27.0, "DD-r²SCAN": 24.0, "HISS": 29.0, "r²SCAN": 21.0}}, {"charge": 3, "net_spin_μB": 2, "structure_in_HSE06": "One O lies between the sites, with 1 N at 1.23 Å, 3 Ti at 2.16 to 2.72 Å and 4 O at 2.56 to 2.76 Å. One N lies 0.65 Å from a 3-fold site of O, with 1 O at 1.23 Å and 3 Ti at 2.23 to 2.45 Å. A 3-fold site of O is empty, 1.11 Å from the O and 2.28 Å from the N. Those two atoms are 1.23 Å apart.", "relaxation_is_a_rough_one_from_an_extended_curve_in": "HSE06, DD-r²SCAN, HISS and r²SCAN", "relaxation_energy_eV": {"HSE06": 3.88, "DD-r²SCAN": 3.86, "HISS": 4.49, "r²SCAN": 3.05}, "phonon_energy_meV": {"HSE06": 36, "DD-r²SCAN": 38, "HISS": 38, "r²SCAN": 36}, "Huang_Rhys_factor": {"HSE06": 100.0, "DD-r²SCAN": 98.0, "HISS": 110.0, "r²SCAN": 80.0}}], "electron_capture": {"reaction": "N_O(+4) + e⁻ → N_O(+3)", "centre": "attractive", "energy_released_eV": {"HSE06": 1.31, "DD-r²SCAN": 1.62, "HISS": 1.63, "r²SCAN": 1.01}, "barrier_rests_on_an_extended_curve_in": "HSE06, DD-r²SCAN, HISS and r²SCAN", "Marcus's_barrier_eV": {"HSE06": 0.26, "DD-r²SCAN": 0.17, "HISS": 0.27, "r²SCAN": 0.22}, "absorbed_light_that_frees_the_carrier_eV": {"HSE06": 3.66, "DD-r²SCAN": 3.89, "HISS": 4.3}, "no_cross_section": "No usable electron–phonon coupling was obtained."}, "hole_capture": {"reaction": "N_O(+3) + h⁺ → N_O(+4)", "centre": "repulsive", "energy_released_eV": {"HSE06": 2.36, "DD-r²SCAN": 2.35, "HISS": 2.83, "r²SCAN": 1.51}, "barrier_rests_on_an_extended_curve_in": "HSE06, HISS and r²SCAN", "barrier_on_the_curves_eV": {"HSE06": 0.0, "DD-r²SCAN": 0.0, "HISS": 0.0, "r²SCAN": 0.07}, "Marcus's_barrier_eV": {"HSE06": 0.05, "DD-r²SCAN": 0.04, "HISS": 0.04, "r²SCAN": 0.09}, "emitted_light_eV": {"DD-r²SCAN": 0.08, "HISS": 0.16}, "no_cross_section": "No usable electron–phonon coupling was obtained."}, "agreement_between_methods": {"the_level_lies": {"in the gap's upper half": "HSE06, DD-r²SCAN, HISS and r²SCAN"}, "the_lower_barrier_on_the_curves_is": {"the hole's": "HSE06, DD-r²SCAN, HISS and r²SCAN"}, "the_electron's_capture_is": {"not inverted": "HSE06, DD-r²SCAN, HISS and r²SCAN"}, "the_hole's_capture_is": {"inverted": "HSE06, DD-r²SCAN and HISS", "not inverted": "r²SCAN"}, "range_of_λ_among_the_hybrids_as_percent_of_its_mean": 16}, "atoms_in_HSE06": {"orbital_that_takes_the_carrier": "By Löwdin's projections at x = 0.5 and one k-point, which can make like atoms differ, it has 36% on N1 (mostly p), 26% on O2 (mostly p), 10% on O1 (mostly p) and 8% on Ti2 (mostly d), and 1% on the half of the atoms that is furthest from the defect.", "bonds_and_near_distances_that_change_most_Å_from_+4_to_+3": ["O2–N1 1.330 → 2.537", "O1–O2 2.26 → 2.93", "Ti6–O2 2.551 → 1.983", "Ti5–O2 2.368 → 1.933", "Ti4–O1 2.376 → 2.706", "O5–Ti7 2.146 → 2.465", "Ti2–N1 2.483 → 2.226"], "columns": "atom | place at x = 0, in Å from the defect's middle | move to x = 1, in Å | moments at x = 0 and 1, in μB | Bader charges likewise", "nearest_atoms": ["N1 | 0.00 0.57 0.08 | 0.12 -0.53 0.06 | 0.50 0.98 | 0.14 -0.14", "O1 | 1.13 1.14 0.48 | -0.21 -0.21 -0.09 | 0.17 0.59 | -0.80 -0.61", "O2 | -1.13 1.15 0.47 | -0.83 0.21 0.28 | 0.17 0.03 | -0.81 -1.21", "Ti1 | 0.00 -0.53 -2.22 | 0.01 -0.04 -0.01 | 0.02 0.06 | 2.42 2.41", "Ti2 | 2.11 -0.71 0.34 | 0.04 -0.13 -0.03 | 0.02 0.08 | 2.37 2.34", "Ti3 | -2.11 -0.70 0.33 | 0.02 0.18 0.03 | 0.02 0.04 | 2.37 2.41", "O3 | 1.78 -0.63 -1.53 | 0.07 -0.04 -0.05 | 0.00 0.03 | -1.23 -1.23", "O4 | -1.78 -0.63 -1.54 | -0.01 0.04 -0.01 | 0.00 0.02 | -1.23 -1.23", "Ti4 | 1.84 3.40 0.29 | 0.01 0.07 0.00 | 0.01 0.01 | 2.42 2.40", "Ti5 | -1.86 3.39 0.29 | -0.05 -0.15 0.04 | 0.01 0.00 | 2.42 2.46", "Ti6 | -1.88 1.31 2.91 | -0.03 0.04 -0.17 | 0.01 0.01 | 2.42 2.46", "O5 | 1.90 3.07 2.17 | 0.00 -0.16 -0.12 | 0.00 0.00 | -1.23 -1.20", "Ti7 | 1.90 5.13 2.75 | 0.01 0.13 0.03 | 0.00 0.00 | 2.45 2.43"]}, "curves_in_HSE06": {"columns": "x | Q in u½Å | the cell's energy in eV above its own minimum, of N_O(+4) | of N_O(+3). Brackets mark a point that the curve leaves out, as one charge's electrons are changing their state there or before it, and a dash one that wasn't obtained.", "points": ["-0.24 | -1.37 | 2.665 | (3.982)", "-0.19 | -1.09 | 1.447 | (2.763)", "-0.14 | -0.78 | 0.616 | (1.931)", "-0.11 | -0.62 | 0.362 | (1.677)", "0.00 | 0.00 | 0.000 | (1.317)", "0.12 | 0.71 | 0.227 | (1.550)", "0.25 | 1.43 | 0.628 | (1.956)", "0.38 | 2.14 | 0.995 | 1.846", "0.50 | 2.86 | 1.278 | 1.237", "0.62 | 3.57 | 1.495 | 0.713", "0.75 | 4.29 | 1.688 | 0.321", "0.88 | 5.00 | 1.896 | 0.081", "1.00 | 5.72 | (2.105) | 0.000", "1.16 | 6.66 | (2.377) | 0.140", "1.34 | 7.67 | (2.934) | 0.596", "1.53 | 8.72 | – | 1.396", "1.72 | 9.83 | – | 2.600"]}, "host_crystal": {"primitive_cell_Å": ["-3.7775 0.0000 0.0000", "0.0000 -3.7775 0.0000", "1.8888 1.8888 4.7904"], "supercell_matrix": [[2, -1, 2], [1, -2, -2], [4, 1, 1]], "nearest_image_Å": 12.8, "means_over_directions_in_r²SCAN": {"optical_permittivity": 6.02, "static_permittivity": 47.8, "mean_longitudinal_optical_phonon_meV": 100}, "masses_of_one_band_and_valley_in_HSE06": {"electron": {"density_of_states": 0.86, "harmonic_mean": 0.61}, "hole": {"density_of_states": 1.5, "harmonic_mean": 1.4}}}, "notes_on_the_results": {"notes_with_values_in_HSE06_unless_they_name_another_method": ["This N_O(+4) lies 0.08 eV above the lowest that was found at that charge, and so is metastable. The level between the two charges' lowest states is at 2.45 eV from the valence band's edge.", "In N_O(+4), N has left its site.", "N_O(+4) is never the lowest charge (a negative U), by at least 0.15 eV: +5 and -1 are equal at 2.15 eV from the valence band's edge.", "N_O(+3) is never the lowest charge (a negative U), by at least 0.45 eV: +5 and -1 are equal at 2.15 eV from the valence band's edge.", "In HSE06 and HISS the carrier changes its orbital on the defect between the minima. The curves keep to one orbital, so barriers beyond that change are less sure.", "In HSE06, DD-r²SCAN, HISS and r²SCAN an atom moves by over 0.6 Å, so one straight vibration describes the change only roughly.", "In DD-r²SCAN an atom ended over 0.25 Å from its start, so the values are for another structure than HSE06's."]}, "run_times": ["HSE06 relaxation and search for lower electronic states in our DFT code, 4 runs (162 atoms): 26 to 48 s each on one H100.", "HSE06 in our DFT code: both charges' relaxations, the points of both curves, and the searches for lower electronic states (162 atoms): 321 s on one H100.", "HSE06 relaxation of the perfect supercell, and band edges in the primitive cell, in our DFT code (162 atoms): 15 s on one H100.", "HSE06 electron–phonon couplings with the band edges in our DFT code (162 atoms): 126 s on one H100.", "DD-r²SCAN in our DFT code: both charges' relaxations, the points of both curves, and the searches for lower electronic states (162 atoms): 380 s on one H100.", "DD-r²SCAN relaxation of the perfect supercell, and band edges in the primitive cell, in our DFT code (162 atoms): 18 s on one H100.", "HISS in our DFT code: both charges' relaxations, the points of both curves, and the searches for lower electronic states (162 atoms): 503 s on one H100.", "HISS relaxation of the perfect supercell, and band edges in the primitive cell, in our DFT code (162 atoms): 43 s on one H100.", "r²SCAN in our DFT code: both charges' relaxations, the points of both curves, and the searches for lower electronic states (162 atoms): 1,618 s on 32 vCPUs (AMD EPYC 9755).", "r²SCAN relaxation of the perfect supercell, and band edges in the primitive cell, in our DFT code (162 atoms): 27 s on 32 vCPUs (AMD EPYC 9755)."]}